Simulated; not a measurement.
{"formula": "TlVSbI6", "space_group": "P312", "property": "effective masses", "method": {"name": "r²SCAN+U+rVV10 without spin–orbit coupling or phonons, as the bare bands' conductivity masses, averaged over each edge's carriers at 300 K", "program": "The DFT code and BoltzTraP2 26.3.1"}, "notes": ["A carrier's mass is the harmonic mean over directions.", "The distance to the next band is the least at one k-point, among the states within 0.1 eV of the edge.", "The masses are averaged over magnetic domains.", "Spin–orbit coupling on its heavy atoms can change the masses markedly.", "The moments are held in their order, which a real crystal may have lost at 300 K. Another order, even of nearly the same energy, can halve or double a heavy mass.", "These masses can depend strongly on the U, and with the same U two codes differed by a quarter in one of our tests. Real carriers in such a crystal may hop as small polarons, which are left out.", "The remaining notes are on the crystal's structure and ground state.", "In our tests on five chlorides and bromides, the gap in r²SCAN with a U was up to 1.5 eV too narrow.", "With spin–orbit coupling a gap in r²SCAN+U+rVV10 is usually too narrow, so it needn't be nearer the real one than the gap without.", "r²SCAN+U+rVV10 can choose the wrong magnetic order, or give one to a crystal that really has none."], "caution": "Some of these results are doubtful; see the notes after them.", "structure": {"cell": {"a": 7.562, "c": 7.386}, "sites": [["Tl", "1a", 0, 0, 0], ["V", "1d", "1/3", "2/3", 0.5], ["Sb", "1f", "2/3", "1/3", 0.5], ["I", "6l", 0.0159, 0.374, 0.7301]], "relaxed_in": "r²SCAN+U+rVV10 (U = 1 eV on V)", "starting_structure": "a calculated one from the Alexandria database"}, "values": {"electron_mass_mₑ": 0.78, "electron_masses_by_direction_mₑ": {"in the ab plane": 0.93, "along c": 0.59}, "electron_density_of_states_mass_mₑ": 3.3, "effective_density_of_conduction_states_at_300_K_per_cm3": 1.5e+20, "distance_to_the_next_conduction_band_of_its_spin_eV": 0.0, "hole_mass_mₑ": 7.3, "hole_masses_by_direction_mₑ": {"in the ab plane": 7.5, "along c": 7.0}, "hole_density_of_states_mass_mₑ": 6.8, "effective_density_of_valence_states_at_300_K_per_cm3": 4.5e+20, "distance_to_the_next_valence_band_of_its_spin_eV": 0.02}, "ground_state": {"method": "r²SCAN+U+rVV10", "program": "dft", "energy_above_hull_meV_per_atom": 48, "magnetic_order": "antiferromagnetic"}, "notes_on_the_results": {"notes": ["The magnetic cell is twice as large as the crystal's primitive cell. That folds the bands, so the next band can be the same one, brought from another wavevector.", "The remaining notes are on the crystal's structure and ground state.", "The spins lie 7.4 Å or more apart and hardly couple, so they would be paramagnetic at all but the lowest temperatures.", "The ground state's band edges weren't searched for again with spin–orbit coupling, so its gap with that may be too wide."], "on_the_method": {"known_error": "We have no test on magnets or on bands as narrow as its holes', whose masses depend strongly on the functional and the U, and whose real carriers often hop as small polarons."}}, "run_times": {"this_property": ["r²SCAN+U+rVV10 single point with band energies, 7 runs (18 atoms, 96 k-points, spin-polarised): from 69 s (bands at 2 k-points) to 13 min (bands at 320 k-points) on 16 vCPUs (Intel Xeon), summing to 43 min.", "BoltzTraP2, band interpolation and Boltzmann transport (18 atoms, 14 bands, 591 irreducible k-points): 21 s on 4 vCPUs (AMD EPYC).", "Together these used 11 vCPU-hours."]}}